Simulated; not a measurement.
{"formula": "Ru2Ge3", "space_group": "P-4c2", "property": "the band gap in LAK, TASK, mTASK or HLE17, semilocal stand-ins for a hybrid", "method": {"name": "a meta-GGA made for gaps, starting from the crystal as relaxed in r²SCAN", "program": "VASP 6.6.1", "settings": {"functional": "mTASK"}, "run_in": "mTASK", "in_general": "Each meta-GGA is self-consistent on the ground state's structure and magnetic order, without spin–orbit coupling. Against measured gaps, our mean signed errors for s–p semiconductors and for insulators over 4.5 eV were: TASK +0.1 and −0.5 eV, mTASK +0.4 and +0.5, LAK −0.2 and −2.4, HLE17 −0.3 and −1.7, and r²SCAN −0.6 and −2.5. All were low for oxides with empty d shells, and TASK averaged −0.7 in oxides and fluorides. VASP gives the levels, and our own scripts find the band edges. Any check in GPAW calls Libxc through a wrapper of our own for LAK and HLE17, and makes some of its PAW files afresh."}, "structure": {"cell": {"a": 5.736, "c": 9.278}, "sites": [["Ru", "2a", 0, 0, 0.25], ["Ru", "2d", 0.5, 0.5, 0], ["Ru", "4i", 0, 0.5, 0.1233], ["Ge", "4e", 0.3265, 0.3265, 0.25], ["Ge", "8j", 0.1517, 0.2823, 0.9143]], "relaxed_in": "r²SCAN", "starting_structure": "a calculated one from the Materials Project"}, "values": {"band_gap_in_mTASK_in_eV": 0.43, "excess_of_the_least_direct_gap_over_the_band_gap_in_mTASK_in_eV": 0}, "notes_on_the_results": {"notes": ["Band gap in mTASK, by VASP, on the structure that r²SCAN gave: 0.43 eV, direct, at Γ.", "Band gap in r²SCAN itself, by our DFT code in the ground state: 0.46 eV, direct, at Γ."]}, "run_times": {"this_calculation": ["VASP, mTASK ground state and band-edge search (20 atoms, 64 k-points): 30 min on 16 vCPUs (Intel Xeon)."]}}